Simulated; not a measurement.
{"formula": "Ti2PtAuAl2", "space_group": "P-6m2", "property": "electric field gradients and quadrupole couplings", "method": {"name": "r²SCAN", "program": "dft", "known_error": "These runs use the DFT code's usual PAW data, as the ground state did."}, "notes": ["The gradients are for atoms at rest. Vzz is the tensor's principal value of largest size. A coupling is the size of eQVzz/h, for the isotope's tabulated quadrupole moment Q (Stone, IAEA, INDC(NDS)-0833, 2021). A site's number counts its element's sites in the structure's order.", "Spin–orbit coupling is left out, which can move the gradients at and beside Pt and Au. In our tests it moved some heavy elements' by next to nothing, and Bi's in Bi₂Se₃ by over half.", "At Ti, Pt, Al1 and Al2, a coarser mesh of k-points may change the gradient by up to a quarter, or by 0.04 × 10²¹ V/m² where it is small.", "We haven't compared a gradient at Pt with measurement, so the known error doesn't cover it.", "The gradients are those of the magnetic state, whose order, uneven filling of the orbitals or slight distortion can give a site a gradient or an asymmetry that the structure's symmetry forbids. Where it makes a site's atoms differ, the largest is given. An NQR line leaves out the hyperfine field of that order, which would split it.", "The remaining notes are on the crystal's structure and ground state.", "r²SCAN can give a metal moments that are too large, or that the real one lacks, and can choose the wrong order."], "structure": {"cell": {"a": 4.394, "c": 5.697}, "sites": [["Ti", "2g", 0, 0, 0.2403], ["Pt", "1c", "1/3", "2/3", 0], ["Au", "1f", "2/3", "1/3", 0.5], ["Al", "1d", "1/3", "2/3", 0.5], ["Al", "1e", "2/3", "1/3", 0]], "relaxed_in": "r²SCAN", "starting_structure": "a calculated one from the Open Quantum Materials Database"}, "values": {"sites": {"Ti": {"Vzz_1e21_V_per_m2": -5.68, "asymmetry": 0.0, "isotope": "49Ti", "quadrupole_coupling_size_MHz": 33.9, "highest_NQR_line_MHz": 7.26}, "Pt": {"Vzz_1e21_V_per_m2": 17.0, "asymmetry": 0.0}, "Au": {"Vzz_1e21_V_per_m2": 22.8, "asymmetry": 0.0, "Vzz_axis": "along c", "isotope": "197Au", "quadrupole_coupling_size_MHz": 301, "highest_NQR_line_MHz": 151}, "Al1": {"Vzz_1e21_V_per_m2": 2.78, "asymmetry": 0.0, "isotope": "27Al", "quadrupole_coupling_size_MHz": 9.84, "highest_NQR_line_MHz": 2.95}, "Al2": {"Vzz_1e21_V_per_m2": 4.27, "asymmetry": 0.0, "isotope": "27Al", "quadrupole_coupling_size_MHz": 15.1, "highest_NQR_line_MHz": 4.54}}}, "ground_state": {"method": "r²SCAN", "program": "dft", "energy_above_hull_meV_per_atom": 0, "magnetic_order": "ferromagnetic"}, "notes_on_the_results": {"notes": ["By Löwdin's projections in the DFT code, Au's d orbitals hold 9.52 electrons, and dxy + dx²−y² − (dxz + dyz)/2 − dz² is −0.04, with z along the axis of Vzz. These counts move charge from anions to cations, so they compare only between sites with like neighbours, and to about 0.03 electron. A positive imbalance makes Vzz more positive, but uneven p orbitals, which aren't counted, often outweigh it.", "The gradient at Pt is what is left of large parts that cancel.", "The gradient at Au is less sure than the known error says. Those of linear gold(I) were 11 to 38% too small, and those of square-planar gold(III) up to 1.9 mm/s off, most of all where the measured one is near zero."]}, "run_times": {"this_property": ["r²SCAN single point with electric field gradients (6 atoms, 5,415 k-points, spin-polarised): 6.0 min on 4 vCPUs (Intel Xeon).", "r²SCAN single point with electric field gradients on a coarser k-mesh as a check (6 atoms, 2,475 k-points, spin-polarised): 2.3 min on 4 vCPUs (Intel Xeon).", "r²SCAN single point (6 atoms, 12×12×12 k-mesh, spin-polarised): 82 s on 4 vCPUs (AMD EPYC).", "Together these used 39 vCPU-minutes."]}}